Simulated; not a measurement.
{"formula": "HfZr2Zn2", "space_group": "P4/mbm", "property": "orbital make-up of the electronic states", "method": {"name": "r²SCAN, with Löwdin's projections of the states", "program": "our DFT code", "known_error": "In our tests on 61 crystals, our DFT code and VASP agreed within 0.05 eV on a centre and 1 point on a share nine times in ten, but another choice of orbitals often changes a share by 10 to 60% of itself, and typically moves a centre by 0.1 eV, or by 0.3 for an early metal's d and 0.7 for a metal's p."}, "notes": ["Our DFT code projects the states on free atoms' orbitals, made orthogonal by Löwdin's method, and our own script averages over energy, so counts and shares are approximate.", "A shell's centre is the mean energy of the middle 80% of its filled states, over all its element's atoms, and its marks are the means around their 10% and 90% points. Its count includes its share of the bonds, so a formally empty shell has one too.", "In our tests against measurement (in arXiv:1505.05245 and arXiv:2007.11150), r²SCAN put the d states of Zn and Cd 1.6 to 3.2 eV too high.", "Energies are from the Fermi level, and states are counted down to −17 eV. A shell may have gaps between its marks, so its centre is a mean and needn't be a level. Weight in a distant band can pull a mark far out, and the centre too.", "Densities of states are of both spins, and are converged to about 5%, except beside narrow peaks and in dips. Those at the Fermi level are averaged over about 0.1 eV, so beside a steep edge they take in its tail.", "The rest of the states lies in shells that aren't named, such as most elements' outer s, or in no orbital, as between the atoms. Most metals' empty p shells aren't projected on, so their neighbours' counts and shares take in part of that weight.", "These states are calculated without spin–orbit coupling, which would split Hf 5d."], "caution": "The crystal's structure or ground state is in some doubt; see the notes after the results.", "values": {"filled_shells": {"Hf 5d": {"electrons_per_atom": 3.0, "centre_eV": -1.22, "lower_mark_eV": -3.8, "upper_mark_eV": -0.2}, "Zr 4d": {"electrons_per_atom": 3.4, "centre_eV": -1.38, "lower_mark_eV": -4.5, "upper_mark_eV": -0.2}, "Zn 3d": {"electrons_per_atom": 9.9, "centre_eV": -7.1, "lower_mark_eV": -7.4, "upper_mark_eV": -6.9}}, "states_at_the_fermi_level_per_eV_per_atom": 1.23, "mean_states_per_eV_per_atom_in_ranges_from_the_fermi_level": {"−1.5 to 0 eV": 1.07, "−0.3 to 0 eV": 1.37, "0 to 0.3 eV": 1.07, "0 to 1.5 eV": 0.7}, "shares_at_the_fermi_level_percent": {"Zr 4d": 50, "Hf 5d": 29, "Zn 3d": 1, "the rest": 20}, "states_at_the_fermi_level_per_eV_per_atom_of_its_element": {"Hf 5d": 1.77, "Zr 4d": 1.54, "Zn 3d": 0.038}}, "structure": {"cell": {"a": 7.568, "c": 3.409}, "sites": [["Hf", "2a", 0, 0, 0], ["Zr", "4h", 0.1772, 0.6772, 0.5], ["Zn", "4g", 0.3797, 0.8797, 0]], "relaxed_in": "r²SCAN", "starting_structure": "a calculated one from the Alexandria database"}, "ground_state": {"method": "r²SCAN", "program": "our DFT code", "energy_above_hull_meV_per_atom": 75, "magnetic_order": "ferromagnetic", "kind_of_order_is_decided_in_this_method": false}, "notes_on_the_results": {"notes": ["Within 1.5 eV of the Fermi level the density of states, per eV and atom and averaged over about 0.1 eV, is highest (1.41) at −0.20 eV. It stays above half of that from −1.33 to +0.58 eV. Within 1.5 eV of the Fermi level it is lowest (0.40) at the upper end of that range.", "The remaining notes are on the crystal's structure and ground state.", "The magnetic order is undecided, since the lowest states are too close to rank with confidence. DFT often gives a metal weak moments that the real one lacks, so this one's may not be real."]}, "run_times": {"this_property": ["Our DFT code, r²SCAN single point with density of states (10 atoms, 250 k-points, 1,539-point k-mesh for the density of states, spin-polarised): 34 s on 16 vCPUs (AMD EPYC)."]}}